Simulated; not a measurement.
{"formula": "BiVO4", "space_group": "Cmcm", "property": "electronic permittivity and Born charges", "method": {"name": "HSE06 perturbation theory, with the ions held, on the structure from r²SCAN", "program": "dft", "known_error": "In our tests of HSE06 on 19 crystals without moments, the electronic permittivity was typically 2% from the measured one, and at worst 35% too low."}, "notes": ["The indices and the reflectance, at normal incidence, hold well below the gap and above the vibrations, and the polarisability is by Clausius and Mossotti's relation. A single permittivity is a mean over directions, and the single index and the reflectance follow from the mean electronic permittivity. The principal indices are listed lowest first, and the birefringence is their spread.", "Tensors have x along a and y in the plane of a and b, and a Born tensor is that of the atom at its site's listed position, with a row for each direction of the field. An element's sites are numbered in the structure's order.", "The values leave out spin–orbit coupling.", "The remaining notes are on the crystal's structure and ground state.", "With spin–orbit coupling a gap in r²SCAN is usually too narrow, so it needn't be nearer the real one than the gap without."], "caution": "Some of these results are doubtful; see the notes after them.", "values": {"electronic_permittivity": 4.51, "refractive_index": 2.12, "principal_refractive_indices": [2.099, 2.13, 2.143], "birefringence": 0.044, "reflectance_below_the_gap": 0.13, "electronic_polarisability_Å3_per_formula_unit": 12.4, "electronic_permittivity_tensor": [[4.59, 0, 0], [0, 4.41, 0], [0, 0, 4.54]], "born_charges_e": [{"site": "Bi", "mean": 5.17, "tensor": [[4.4, 0, 0], [0, 5.19, -1.13], [0, 1.45, 5.92]]}, {"site": "V", "mean": 4.52, "tensor": [[5.46, 0, 0], [0, 4.35, 0], [0, 0, 3.76]]}, {"site": "O1", "mean": -2.04, "tensor": [[-0.56, 0, 0], [0, -3.13, -1.74], [0, -2.15, -2.43]]}, {"site": "O2", "mean": -2.81, "tensor": [[-4.36, -1.8, 0], [-2.11, -1.64, 0], [0, 0, -2.42]]}]}, "measured": ["Measured on BiVO4 (phase not stated): refractive index 2.45 (single crystal, at 670 nm, mean refractive index).", "Measured on BiVO4 (phase not stated): refractive index 2.45 (at 670 nm, mean index)."], "structure": {"cell": {"a": 5.887, "b": 8.804, "c": 7.422}, "sites": [["Bi", "4a", 0, 0, 0], ["V", "4c", 0, 0.3647, 0.25], ["O", "8f", 0, 0.2579, 0.0636], ["O", "8g", 0.2492, 0.4749, 0.25]], "relaxed_in": "r²SCAN", "starting_structure": "a calculated one from the Alexandria database"}, "ground_state": {"method": "r²SCAN", "program": "dft", "energy_above_hull_meV_per_atom": 55, "magnetic_order": "none"}, "notes_on_the_results": {"notes": ["The structure's stability wasn't tested in HSE06. In r²SCAN a vibration at Γ is imaginary, at 153i cm⁻¹.", "The remaining notes are on the crystal's structure and ground state.", "The crystal lies 55 meV per atom above another structure of this formula, one from the Materials Project in space group I4_1/a.", "Without spin–orbit coupling, a wide gap in r²SCAN of an oxide of Bi is typically within about 10% of the measured edge of absorption."]}, "run_times": {"this_property": ["HSE06 single point (12 atoms, 24 k-points): 10 s on 16 vCPUs (AMD EPYC).", "HSE06 DFPT permittivity and Born charges with their ground state (12 atoms, 24 k-points, further k-points of its own for the field's response): 54 s on 16 vCPUs (AMD EPYC).", "Together these used 17 vCPU-minutes."]}}